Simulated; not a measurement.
{"material": "amorphous As₃₂S₆₃Se₅", "family": "infrared chalcogenide glasses", "design": {"base": "S", "second": "As", "second_percent": 32, "third": "Se", "third_percent": 5, "fourth": null, "fourth_percent": 0}, "nominal_atomic_percent": {"As": 32.0, "S": 63.0, "Se": 5.0}, "method": "One cell of this glass, which learned potentials quenched from the melt and DFT then relaxed. One cell's values scatter about the glass's. The melts were cooled under a load, which was chosen to bring six trial glasses near their measured densities. So fast a quench leaves more disorder than a real glass has, and the composition may really crystallise or unmix. VASP then calculated the cells in r²SCAN+rVV10 at one k-point, without spin. A cell counts as relaxed if no force is over 0.15 eV/Å. A learned potential proposes how the ions follow a strain or a field, and directions in which it slides are pinned. That can leave one cell's modulus a fifth too high. The moduli are Voigt's averages, an upper bound. Neighbours are counted within 0.4 Å of the sum of their covalent radii but not across four-membered rings, and their means are over the atoms. The mean bond length averages each kind of bond's median. The formation energy is from the elements' crystals and molecules, whose runs had their own cutoff and k-meshes, with no correction. The electrons' responses are plain r²SCAN's. The spectrum is of independent electrons on a finer mesh, with the empty bands raised by HSE06's shift. Tauc's line is fitted where α is 100,000 to 400,000 per cm. The index is at 1550 nm, from that spectrum alone. The index leaves out the defects' absorption, below the Tauc gap or under 0.25 eV in r²SCAN. A nearly gapless cell's index can be a fifth from the others'.", "check_against_measurements": {"summary": "Against measurements on chalcogenide films and glasses, this method's mean error, and its root-mean-square error in a change, were: density 3% low and 4% (32 cases, and 1 with no value); Young's modulus 14% low and 20% (32 cases); index 7% high and 11% (18 cases); dielectric constant κ 4% high and 24% (8 cases, and 2 with no value); Tauc gap 22% low and 29% (27 cases). Over amorphous materials of all sorts, they were 1% high and 2% for 50 bond lengths, and 1% high and 13% for 53 coordination numbers. Between like materials the Tauc gap did no better than predicting no change. There were too few cases to judge dielectric constant κ. No formation energy or thermal conductivity was compared.", "properties": {"density": {"bar": "met", "least_change_taken_as_resolved": "10%"}, "Young's modulus": {"bar": "missed, with an error in a change of 20%, against a bar of 13% and 44% for predicting no change", "least_change_taken_as_resolved": "22%"}, "refractive index": {"bar": "missed, with an error in a change of 11%, against a bar of 3.5% and 22% for predicting no change", "least_change_taken_as_resolved": "13%"}, "mean bond length": {"bar": "missed, with an error in a change of 2.7% among films, against a bar of 2% and 22% for predicting no change", "least_change_taken_as_resolved": "4%"}, "mean coordination number": {"bar": "missed, with an error in a change of 13% (15% among films), against a bar of 10% and 69% for predicting no change", "least_change_taken_as_resolved": "17%"}}, "failed": {"Tauc gap, between like materials": "an error in a change of 29%, against a bar of 9% and 24% for predicting no change"}}, "atoms_in_the_cell": {"As": 32, "S": 63, "Se": 5}, "density_g_per_cm3": 2.95, "mean_coordination": 2.3, "mean_bond_length_angstrom": 2.257, "formation_energy_ev_per_atom": -0.025, "refractive_index": 2.392, "tauc_gap_ev": 1.999, "electronic_dielectric_constant": 5.879, "hse06_gap_between_levels_at_gamma_ev": 1.046, "failures": ["It gave no ions' response. The learned potential, which proposes the ions' moves, kept sliding into other minima.", "It gave no elastic constants. They came out unstable, which this method's noise can cause."], "structure_from_the_learned_potential": {"cubic_cell_side_angstrom": 13.754, "positions_angstrom": {"As": [[2.251, 6.637, 2.385], [8.72, 6.951, 7.24], [0.155, 13.724, 2.789], [5.044, 4.512, 0.47], [3.766, 3.995, 4.013], [12.164, 11.735, 4.561], [1.236, 11.425, 0.374], [3.16, 1.268, 1.131], [12.224, 10.441, 9.874], [10.836, 9.803, 6.748], [11.989, 5.397, 12.763], [2.096, 4.457, 11.893], [7.363, 8.351, 3.838], [9.703, 9.003, 11.691], [10.547, 6.218, 9.813], [8.209, 13.242, 7.919], [0.831, 0.901, 8.585], [13.595, 3.885, 5.309], [6.151, 4.759, 10.823], [4.657, 12.242, 0.732], [7.772, 11.584, 10.535], [4.689, 3.901, 7.309], [4.096, 8.304, 5.783], [4.302, 1.042, 5.774], [11.971, 6.136, 6.756], [7.991, 2.956, 1.342], [4.907, 10.949, 11.498], [0.409, 12.736, 11.159], [7.524, 2.358, 9.147], [13.355, 8.606, 1.761], [7.281, 0.701, 12.309], [8.348, 11.704, 4.652]], "S": [[6.4, 1.626, 0.444], [11.672, 11.835, 12.265], [0.787, 11.53, 2.585], [3.213, 5.037, 5.964], [0.343, 6.553, 1.165], [6.519, 4.458, 2.246], [1.886, 4.443, 2.792], [6.888, 6.178, 6.124], [4.971, 2.951, 11.016], [9.185, 5.028, 8.392], [0.908, 6.375, 11.375], [9.12, 9.965, 9.693], [11.857, 8.583, 11.165], [0.112, 9.56, 13.56], [0.38, 2.926, 12.001], [3.528, 1.971, 7.674], [0.888, 0.929, 0.918], [11.081, 1.771, 4.529], [5.07, 8.133, 3.792], [6.966, 10.591, 12.431], [1.229, 11.475, 6.489], [7.165, 13.173, 5.88], [10.938, 12.115, 6.506], [12.822, 13.53, 9.492], [12.387, 2.947, 3.502], [5.883, 2.714, 5.747], [5.59, 7.336, 7.233], [3.272, 10.424, 0.613], [9.321, 1.431, 8.008], [11.866, 3.875, 6.778], [5.844, 11.012, 9.429], [2.807, 1.977, 4.29], [9.118, 13.716, 13.445], [13.381, 6.126, 4.99], [4.464, 10.515, 6.347], [5.103, 7.968, 10.114], [7.551, 9.939, 2.182], [6.398, 0.411, 8.943], [11.006, 11.92, 2.602], [3.973, 8.912, 11.594], [11.097, 8.279, 1.257], [10.73, 6.39, 1.972], [9.223, 2.637, 4.495], [11.636, 9.56, 4.621], [2.835, 11.106, 5.26], [6.778, 11.642, 2.998], [8.909, 6.94, 11.191], [12.708, 9.268, 7.826], [0.663, 10.609, 10.406], [8.473, 2.295, 11.26], [12.951, 3.486, 13.564], [3.872, 13.401, 2.518], [11.841, 13.613, 1.79], [2.454, 3.678, 9.792], [6.606, 5.457, 12.949], [10.142, 5.262, 0.373], [0.707, 4.277, 8.833], [11.135, 4.361, 10.942], [10.117, 6.678, 5.495], [7.654, 9.708, 5.617], [3.662, 13.718, 13.068], [4.342, 6.101, 10.232], [8.125, 1.543, 3.151]], "Se": [[0.907, 6.438, 9.159], [2.439, 13.54, 9.881], [3.981, 6.695, 0.701], [10.547, 13.62, 11.713], [1.008, 13.685, 6.325]]}}, "structure_relaxed_by_dft": {"cubic_cell_side_angstrom": 13.94, "positions_angstrom": {"As": [[2.272, 6.715, 2.396], [8.787, 7.057, 7.125], [0.137, 13.925, 2.94], [5.127, 4.59, 0.607], [3.733, 4.075, 4.02], [12.243, 11.86, 4.786], [1.028, 11.565, 0.62], [3.15, 1.155, 1.087], [12.578, 10.665, 9.967], [10.991, 9.895, 6.977], [12.074, 5.409, 12.747], [2.098, 4.586, 11.851], [7.479, 8.571, 3.885], [10.045, 9.183, 11.806], [10.637, 6.319, 9.853], [8.227, 13.286, 8.003], [0.793, 0.961, 8.67], [13.644, 3.922, 5.205], [6.43, 4.845, 11.148], [4.493, 12.131, 0.746], [8.044, 11.841, 10.613], [4.691, 3.959, 7.289], [4.223, 8.704, 5.881], [4.435, 1.138, 5.684], [11.93, 6.257, 6.526], [7.996, 2.938, 1.333], [5.222, 11.057, 11.809], [0.584, 13.053, 11.336], [7.839, 2.309, 9.176], [13.567, 8.541, 1.926], [6.483, 1.322, 12.11], [8.436, 11.917, 4.665]], "S": [[6.371, 1.619, 0.443], [11.898, 12.131, 12.521], [0.854, 11.759, 2.87], [3.172, 5.074, 5.996], [0.613, 6.802, 0.878], [6.615, 4.461, 2.352], [1.858, 4.522, 2.789], [6.826, 6.332, 6.193], [5.085, 3.004, 11.329], [9.203, 5.216, 8.45], [0.864, 6.452, 11.345], [9.399, 10.192, 9.843], [12.167, 8.743, 11.171], [13.525, 9.915, 0.162], [0.452, 2.997, 12.003], [3.542, 2.004, 7.57], [0.857, 0.914, 1.021], [11.123, 1.721, 4.574], [5.174, 8.467, 3.897], [7.397, 11.094, 12.68], [1.434, 11.655, 6.488], [7.3, 13.408, 5.94], [10.777, 12.159, 6.687], [13.06, 13.861, 9.813], [12.405, 2.866, 3.482], [5.917, 2.886, 5.666], [5.568, 7.472, 7.324], [3.002, 10.412, 0.697], [9.583, 1.16, 8.273], [11.969, 4.001, 6.745], [6.076, 11.121, 9.704], [2.894, 1.983, 4.189], [8.979, 13.252, 13.752], [13.415, 6.16, 4.82], [4.702, 10.862, 6.531], [5.499, 7.998, 10.414], [7.711, 10.18, 2.243], [6.482, 0.506, 8.946], [11.22, 11.985, 2.771], [4.57, 8.937, 12.052], [11.322, 7.974, 1.709], [11.28, 5.936, 1.99], [9.239, 2.533, 4.53], [11.751, 9.668, 4.828], [3.186, 11.586, 5.38], [6.814, 11.82, 3.047], [9.203, 7.11, 11.439], [13.064, 9.753, 7.916], [0.784, 10.861, 10.624], [8.422, 2.261, 11.474], [13.2, 3.573, 13.54], [3.907, 13.504, 2.479], [12.012, 13.655, 1.902], [2.461, 3.853, 9.72], [6.779, 5.479, 13.274], [10.384, 5.123, 0.345], [0.685, 4.33, 8.819], [11.197, 4.391, 10.915], [10.015, 6.536, 5.295], [7.881, 9.876, 5.67], [3.594, 13.65, 13.254], [4.639, 6.169, 10.46], [8.155, 1.485, 3.134]], "Se": [[0.761, 6.496, 9.105], [2.484, 13.936, 10.016], [4.191, 6.785, 0.904], [10.412, 13.607, 12.28], [0.885, 13.796, 6.479]]}}, "run_times": ["melt and quench on a learned NEP in LAMMPS, and an anneal on PET-MAD-S 1.6, 6 runs (100 atoms): 722 to 1,565 s each on 4 vCPUs (AMD EPYC, Intel Xeon).", "r²SCAN+rVV10 relaxation in VASP, 6 runs (100 atoms): 916 to 4,381 s each on 16 vCPUs (AMD EPYC, Intel Xeon).", "r²SCAN response to a field in VASP, 3 runs (100 atoms): 852 to 4,951 s each on 16 vCPUs (AMD EPYC, Intel Xeon).", "r²SCAN+rVV10 force constants in VASP, 2 runs (100 atoms): 557 to 943 s each on 16 vCPUs (AMD EPYC).", "r²SCAN+rVV10 elastic constants in VASP, 4 runs (100 atoms): 800 to 2,419 s each on 16 vCPUs (AMD EPYC, Intel Xeon).", "HSE06 levels in VASP, 4 runs (100 atoms): 175 to 1,424 s each on 16 vCPUs (AMD EPYC, Intel Xeon).", "r²SCAN optical spectrum in VASP, 4 runs (100 atoms): 330 to 988 s each on 16 vCPUs (AMD EPYC, Intel Xeon).", "r²SCAN+rVV10 force constants in VASP, with no result: 273 s on 16 vCPUs (AMD EPYC).", "r²SCAN+rVV10 elastic constants in VASP, with no result, 2 runs: 800 to 1,642 s each on 16 vCPUs (AMD EPYC, Intel Xeon).", "r²SCAN response to a field in VASP, with no result: 125 s on 16 vCPUs (AMD EPYC)."]}